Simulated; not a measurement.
{"material": "amorphous SiO₂/largely crystalline HfO₂ with an oxide layer of 75% Cs and 25% Mg", "family": "dipole layers between amorphous silica and largely crystalline hafnia", "design": {"dopant": "Cs", "codopant": "Mg", "share": 25}, "added_cations_1e14_per_cm2": {"Cs": 5.44, "Mg": 1.81}, "method": "Learned potentials made this structure. NEP89 quenched the two films, and PET-MAD relaxed them, and then, with every mass set to 25 u, melted the middle of the stack at 5000 K, held it at 3200 K for 4.5 ps, cooled it to 1400 K in 9 ps and then to 100 K, and relaxed it. r²SCAN at 500 eV (PAW, Γ point, dipole correction) then relaxed it for up to 12 steps, towards 0.12 eV/Å. Atoms tagged 0 stayed where the potentials put them, and those tagged 2 moved as one body. The undoped stacks' and crystalline oxides' values were calculated beforehand in the DFT code, with the same PAW files. A threshold shift is the vacuum step of a blank, which is the same stack with a layer of HfO₂, less this stack's.", "check_against_measurements": "This method missed its check: for six elements, differences between mean shifts were 0.32 V off, where 0.25 was allowed and predicting no change gives 0.44. That supports a large change's direction, and not its size. The other quantities are unchecked. No measured shift was compared for Cs.", "limits": "There is no silicon channel, gate metal or fixed charge, and the layer was put at the interface by hand. The potentials have no explicit long-range electrostatics. PET-MAD's energies favour large dipoles more than r²SCAN's do, so it probably exaggerates differences between layers. The slab's free faces can set its gap. The melt's height is fixed by an assumed volume for each oxide, which the added thickness mostly repeats.", "note": "This is one small glass. Its step scatters from glass to glass by 0.6 to 1.2 V, depending on the layer, so only the mean of many is a prediction. A state's shares are as the DFT code divides it among the atoms, and another division would give other shares.", "zero_of_the_shifts": "The blank only adds HfO₂ to HfO₂, which should shift nothing, yet its vacuum step lies 0.26 ± 0.05 V from that of the stack with no layer, for an unknown cause. So the zero of these shifts is unsure by about that much, and those from the blank were mostly more negative than the measured ones.", "threshold_shift_of_all_cells_V": {"mean": -1.752, "standard_error": 0.116, "cells": 122, "mean_from_the_stack_with_no_layer": -1.481}, "r2SCAN": {"vacuum_step_hafnia_less_silica_eV": -1.942, "slab_gap_eV": 3.474, "highest_filled_state_shares": {"O": 0.92, "Si": 0.04, "Hf": 0.0, "Cs": 0.04, "Mg": 0.0}, "lowest_empty_state_shares": {"O": 0.42, "Si": 0.0, "Hf": 0.57, "Cs": 0.01, "Mg": 0.0}, "threshold_shift_V": 0.422, "largest_force_left_eV_per_angstrom": 0.273, "dopants": {"Cs": {"effective_coordination_number": 5.75, "oxygen_bond_angstrom": 3.115, "share_of_its_oxygens_on_Si": 0.58, "share_of_its_oxygens_on_Hf": 0.42}, "Mg": {"effective_coordination_number": 4.17, "oxygen_bond_angstrom": 1.99, "share_of_its_oxygens_on_Si": 0.12, "share_of_its_oxygens_on_Hf": 0.88}}, "Si_O_Si_bridges": 47, "oxygens_on_one_Si": 3, "O_O_bonds": 0}, "structure_from_the_learned_potentials": {"cell_angstrom": [10.5, 10.5, 30.0], "elements": "O Si O Si O O O Si O O Si Si O O Si Si O Si O Si O O O O O O Si O O Si Si O Si O O O O O O O O O Si O Si Si Si Si O O O O O O O O Si Si O O O O Si Si O O Si O O O O Si O O Hf O Hf O O O O O O O Hf Hf O Hf O O O O O O O O O O O Hf O Hf O O O Hf Hf O Hf O Hf O O O O Hf O O O O O Hf Hf Hf O Hf O Hf O O O O O Hf Hf O Hf Hf Hf O Hf O Hf O Cs O O O Cs Cs Cs O O Mg Mg Cs Cs", "tags": "1001101011100111000101100011100111001000000110010111100010001011001111101211211111111112221221112222222121112221222121212221111122212112222111221111111111111", "positions_angstrom": [[6.491, 0.338, 14.869], [8.084, 5.656, 6.636], [2.458, 1.23, 7.832], [3.084, 3.42, 11.353], [4.13, 6.102, 9.946], [4.621, 7.228, 5.541], [0.02, 3.112, 12.005], [8.967, 0.831, 7.22], [4.124, 7.201, 12.303], [5.868, 8.102, 10.523], [5.954, 2.386, 11.351], [7.81, 8.662, 6.838], [7.625, 8.585, 8.471], [8.565, 6.629, 10.809], [3.202, 6.366, 11.237], [6.604, 9.191, 9.574], [8.011, 5.58, 8.265], [2.859, 3.557, 5.803], [8.404, 7.239, 6.309], [8.356, 6.291, 12.428], [5.014, 1.647, 7.279], [1.103, 0.955, 10.454], [9.171, 4.205, 10.059], [6.356, 9.006, 6.206], [0.539, 3.223, 8.001], [4.599, 8.04, 8.005], [6.561, 10.492, 13.316], [7.235, 3.217, 11.798], [6.68, 6.526, 12.581], [5.016, 5.669, 5.955], [3.93, 6.607, 8.431], [7.345, 10.163, 10.6], [1.228, 7.39, 9.262], [2.716, 4.948, 11.858], [9.648, 1.973, 6.272], [4.716, 5.544, 7.533], [2.577, 3.189, 9.841], [10.43, 6.488, 8.989], [6.643, 5.344, 5.871], [5.637, 10.237, 8.794], [2.336, 6.854, 8.189], [2.965, 3.714, 7.415], [6.07, 1.26, 8.426], [8.152, 0.0, 12.958], [5.698, 7.705, 12.089], [10.417, 3.417, 6.482], [4.815, 8.59, 6.475], [0.861, 1.7, 11.958], [9.85, 0.458, 8.515], [9.813, 9.693, 10.896], [5.77, 1.107, 12.382], [2.389, 2.307, 12.285], [1.882, 7.189, 10.776], [3.967, 4.629, 5.208], [7.546, 1.38, 7.779], [0.984, 8.976, 9.08], [8.641, 0.174, 11.413], [3.644, 0.997, 6.69], [3.87, 9.921, 6.26], [9.304, 4.615, 6.251], [4.667, 3.335, 11.62], [1.226, 3.705, 5.5], [9.046, 5.731, 9.534], [8.925, 3.386, 11.468], [8.76, 9.914, 6.433], [3.258, 1.998, 5.444], [0.234, 10.292, 9.693], [5.846, 9.038, 13.02], [5.925, 2.124, 9.765], [8.8, 4.716, 12.602], [8.906, 1.696, 11.002], [2.073, 2.758, 8.367], [8.486, 4.082, 17.095], [3.215, 9.105, 22.97], [8.241, 3.764, 18.913], [8.404, 7.712, 21.19], [1.463, 7.991, 23.255], [3.085, 7.662, 19.034], [1.583, 2.562, 21.068], [1.169, 5.362, 20.167], [1.6, 2.796, 17.388], [6.777, 7.646, 19.141], [3.91, 0.993, 16.168], [3.338, 4.842, 19.041], [3.19, 6.376, 20.583], [3.344, 0.968, 20.726], [4.926, 5.182, 21.018], [10.214, 0.078, 24.358], [8.462, 4.176, 24.784], [4.961, 4.175, 24.792], [1.514, 7.757, 21.118], [8.465, 1.37, 24.733], [1.466, 9.43, 24.782], [4.908, 7.673, 20.986], [5.058, 10.418, 20.867], [8.689, 5.377, 20.145], [10.213, 9.106, 22.969], [8.462, 9.428, 24.784], [4.963, 6.618, 24.735], [3.215, 5.325, 24.36], [10.21, 1.328, 22.774], [3.215, 0.075, 24.361], [1.46, 6.62, 24.727], [6.715, 10.219, 18.949], [1.459, 1.371, 24.731], [10.147, 1.421, 20.716], [10.171, 6.676, 20.653], [10.151, 2.82, 19.238], [6.714, 0.076, 24.36], [3.216, 3.856, 22.969], [8.462, 2.74, 23.258], [8.727, 0.082, 20.45], [6.709, 3.857, 22.971], [3.215, 1.329, 22.778], [4.964, 9.427, 24.788], [1.622, 3.58, 19.245], [6.708, 6.579, 22.778], [1.302, 0.088, 20.456], [6.711, 9.107, 22.968], [5.056, 8.768, 17.22], [10.213, 6.578, 22.774], [8.462, 7.991, 23.258], [6.712, 5.325, 24.362], [2.604, 1.066, 17.518], [3.384, 2.277, 19.142], [1.53, 9.014, 19.194], [10.17, 8.077, 19.148], [5.137, 8.949, 19.19], [1.466, 4.178, 24.784], [3.215, 6.579, 22.777], [4.967, 1.37, 24.737], [3.364, 10.243, 19.014], [8.465, 6.617, 24.728], [4.98, 3.749, 19.628], [6.723, 6.34, 20.596], [10.214, 3.854, 22.969], [4.963, 7.989, 23.259], [1.465, 2.74, 23.257], [10.214, 5.326, 24.357], [8.382, 2.509, 21.148], [6.818, 1.034, 20.551], [6.613, 2.443, 19.094], [4.962, 2.739, 23.261], [6.712, 1.331, 22.777], [2.875, 9.92, 13.583], [6.46, 4.965, 19.016], [0.469, 0.705, 13.106], [1.247, 10.064, 17.489], [3.844, 6.419, 16.531], [9.621, 0.945, 15.545], [6.602, 3.5, 14.72], [4.942, 2.43, 21.164], [9.081, 7.086, 13.575], [8.274, 8.921, 19.564], [5.457, 10.396, 16.377], [0.666, 4.966, 14.126], [8.188, 7.048, 16.353]]}, "structure_after_r2SCAN": {"cell_angstrom": [10.5, 10.5, 30.0], "elements": "O Si O Si O O O Si O O Si Si O O Si Si O Si O Si O O O O O O Si O O Si Si O Si O O O O O O O O O Si O Si Si Si Si O O O O O O O O Si Si O O O O Si Si O O Si O O O O Si O O Hf O Hf O O O O O O O Hf Hf O Hf O O O O O O O O O O O Hf O Hf O O O Hf Hf O Hf O Hf O O O O Hf O O O O O Hf Hf Hf O Hf O Hf O O O O O Hf Hf O Hf Hf Hf O Hf O Hf O Cs O O O Cs Cs Cs O O Mg Mg Cs Cs", "tags": "1001101011100111000101100011100111001000000110010111100010001011001111101211211111111112221221112222222121112221222121212221111122212112222111221111111111111", "positions_angstrom": [[6.295, 0.605, 14.743], [8.084, 5.656, 6.636], [2.458, 1.23, 7.832], [3.047, 3.428, 11.354], [4.138, 6.114, 9.951], [4.621, 7.228, 5.541], [0.001, 3.202, 12.023], [8.967, 0.831, 7.22], [4.128, 7.198, 12.307], [5.877, 8.164, 10.548], [5.925, 2.417, 11.285], [7.81, 8.662, 6.838], [7.625, 8.585, 8.471], [8.478, 6.646, 10.727], [3.2, 6.371, 11.231], [6.63, 9.221, 9.572], [8.011, 5.58, 8.265], [2.859, 3.557, 5.803], [8.404, 7.239, 6.309], [8.366, 6.356, 12.342], [5.014, 1.647, 7.279], [1.079, 0.983, 10.446], [9.16, 4.217, 10.056], [6.356, 9.006, 6.206], [0.539, 3.223, 8.001], [4.599, 8.04, 8.005], [6.431, 10.59, 13.251], [7.212, 3.202, 11.803], [6.706, 6.642, 12.637], [5.016, 5.669, 5.955], [3.93, 6.607, 8.431], [7.392, 10.229, 10.54], [1.228, 7.392, 9.257], [2.717, 4.962, 11.876], [9.648, 1.973, 6.272], [4.716, 5.544, 7.533], [2.545, 3.214, 9.841], [10.43, 6.488, 8.989], [6.643, 5.344, 5.871], [5.637, 10.237, 8.794], [2.336, 6.854, 8.189], [2.965, 3.714, 7.415], [6.07, 1.26, 8.426], [8.037, -0.005, 12.949], [5.679, 7.771, 12.1], [10.417, 3.417, 6.482], [4.815, 8.59, 6.475], [0.797, 1.758, 11.937], [9.85, 0.458, 8.515], [9.812, 9.705, 10.913], [5.669, 1.084, 12.202], [2.346, 2.32, 12.279], [1.882, 7.194, 10.773], [3.967, 4.629, 5.208], [7.546, 1.38, 7.779], [0.984, 8.976, 9.08], [8.647, 0.194, 11.444], [3.644, 0.997, 6.69], [3.87, 9.921, 6.26], [9.304, 4.615, 6.251], [4.64, 3.365, 11.573], [1.226, 3.705, 5.5], [9.042, 5.735, 9.511], [8.904, 3.431, 11.479], [8.76, 9.914, 6.433], [3.258, 1.998, 5.444], [0.226, 10.293, 9.697], [5.756, 9.088, 13.066], [5.926, 2.198, 9.705], [8.732, 4.78, 12.58], [8.938, 1.723, 11.068], [2.073, 2.758, 8.367], [7.809, 4.894, 16.49], [2.416, 9.828, 22.259], [7.467, 4.522, 18.269], [7.611, 8.471, 20.468], [0.663, 8.714, 22.544], [2.315, 8.393, 18.339], [0.788, 3.289, 20.359], [0.339, 6.09, 19.405], [0.914, 3.48, 16.662], [5.943, 8.395, 18.437], [3.575, 1.876, 15.752], [2.546, 5.567, 18.358], [2.376, 7.099, 19.873], [2.542, 1.707, 20.041], [4.138, 5.912, 20.331], [9.414, 0.801, 23.647], [7.662, 4.899, 24.073], [4.161, 4.898, 24.081], [0.721, 8.47, 20.412], [7.665, 2.093, 24.022], [0.666, 10.153, 24.071], [4.093, 8.394, 20.307], [4.275, 11.156, 20.183], [7.886, 6.129, 19.492], [9.413, 9.829, 22.258], [7.662, 10.151, 24.073], [4.163, 7.341, 24.024], [2.415, 6.048, 23.649], [9.41, 2.051, 22.063], [2.416, 0.798, 23.65], [0.66, 7.343, 24.016], [5.852, 10.999, 18.18], [0.659, 2.094, 24.02], [9.348, 2.131, 19.998], [9.388, 7.436, 19.937], [9.375, 3.521, 18.523], [5.914, 0.799, 23.65], [2.416, 4.579, 22.258], [7.662, 3.463, 22.547], [7.9, 0.826, 19.682], [5.91, 4.58, 22.26], [2.415, 2.052, 22.067], [4.164, 10.15, 24.077], [0.833, 4.291, 18.521], [5.908, 7.302, 22.068], [0.47, 0.813, 19.723], [5.911, 9.83, 22.257], [4.143, 9.591, 16.594], [9.413, 7.301, 22.063], [7.662, 8.714, 22.547], [5.912, 6.048, 23.651], [2.022, 1.8, 16.8], [2.599, 3.008, 18.468], [0.759, 9.765, 18.421], [9.394, 8.826, 18.416], [4.274, 9.67, 18.543], [0.666, 4.901, 24.073], [2.415, 7.302, 22.066], [4.167, 2.092, 24.026], [2.568, 10.986, 18.38], [7.665, 7.34, 24.017], [4.188, 4.488, 18.949], [5.933, 7.084, 19.892], [9.414, 4.577, 22.258], [4.163, 8.712, 22.548], [0.665, 3.463, 22.546], [9.414, 6.049, 23.646], [7.585, 3.241, 20.434], [6.009, 1.782, 19.833], [5.826, 3.191, 18.379], [4.162, 3.462, 22.55], [5.912, 2.054, 22.066], [2.664, 9.925, 13.584], [5.664, 5.711, 18.323], [0.335, 0.772, 13.069], [0.628, 10.776, 16.731], [4.016, 6.98, 15.96], [9.135, 1.927, 15.07], [5.941, 3.979, 14.387], [4.157, 3.156, 20.463], [9.224, 7.23, 13.323], [7.475, 9.646, 18.816], [5.083, 11.204, 16.182], [0.62, 5.217, 14.119], [7.949, 8.001, 15.598]]}, "run_times": ["melt and quench of 2 cells with the learned potential PET-MAD, 64 runs (157 atoms): 2,923 to 5,324 s each on 4 vCPUs (AMD EPYC, Intel Xeon).", "r²SCAN relaxation, 126 runs (157 atoms): 111 to 1,093 s each on 16 vCPUs (AMD EPYC, Intel Xeon).", "HSE06 single point, 4 runs (157 atoms): 379 to 848 s each on 16 vCPUs (AMD EPYC, Intel Xeon)."]}